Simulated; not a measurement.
{"formula": "C6H8O2", "space_group": "C2/m", "property": "band gap", "method": {"name": "HSE06, without phonons or spin–orbit coupling, but for the values that name the coupling", "program": "dft", "known_error": "In our tests on crystals of molecules or rare-gas atoms, HSE06's gap was 2 to 4.6 eV narrower than our G₀W₀'s and 3.8 narrower than one measured band gap, though 0.3 above one edge of absorption."}, "notes": ["Coordinates of k are in the reciprocal axes of the conventional cell."], "structure": {"cell": {"a": 9.436, "b": 6.466, "c": 8.2, "beta": 99.52}, "sites": [["C", "4i", 0.1788, 0, 0.4186], ["C", "4i", 0.2757, 0, 0.1988], ["C", "8j", 0.0865, 0.1586, 0.3047], ["C", "8j", 0.1803, 0.1937, 0.1719], ["H", "4i", 0.1791, 0, 0.5509], ["H", "4i", 0.3713, 0, 0.1403], ["H", "8j", 0.04, 0.2941, 0.3546], ["H", "8j", 0.1165, 0.2018, 0.0485], ["H", "8j", 0.2469, 0.3318, 0.1963], ["O", "4i", 0.0209, 0, 0.7511], ["O", "4i", 0.3182, 0, 0.3767]], "relaxed_in": "r²SCAN+rVV10", "starting_structure": "a measured one from the Crystallography Open Database"}, "values": {"band_gap_eV": 6.88, "gap_type": "indirect", "valence_top_at": "zone-boundary point k = (0.5, 0.5, 0)", "conduction_bottom_at": "Γ", "least_direct_gap_eV": 6.91, "least_direct_gap_at": "Γ", "band_gap_with_spin_orbit_eV": 6.88}, "ground_state": {"method": "r²SCAN+rVV10", "program": "dft", "energy_above_hull_meV_per_atom": 266, "band_gap_eV": 5.64, "magnetic_order": "none"}, "notes_on_the_results": {"notes": ["Spin–orbit coupling doesn't change the gap in r²SCAN on this structure, and so is taken not to change HSE06's.", "The remaining notes are on the crystal's structure and ground state.", "Its volume ends 7% smaller than in the measured structure from which it began. The calculation leaves out thermal and zero-point expansion.", "Another structure of this formula, a measured one (COD 2022053) in space group C2/m too, made of separate C₆H₈O₂ molecules whose atoms are bonded differently, lies 133 meV per atom below the crystal."]}, "run_times": {"this_property": ["HSE06 single point with band energies (32 atoms, 30 k-points, bands at 5 k-points): 17 s on 16 vCPUs (Intel Xeon).", "r²SCAN single point (32 atoms, 48 k-points): 13 s on 4 vCPUs (Intel Xeon).", "r²SCAN single point (32 atoms, 180 k-points): 10 s on 16 vCPUs (Intel Xeon).", "r²SCAN single point with band energies, 2 runs (32 atoms, 48 k-points): 6 s (bands at 31 k-points) and 18 s (bands at 107 k-points) on 16 vCPUs (Intel Xeon).", "r²SCAN+SOC single point with band energies (32 atoms, 48 k-points, with a search for the band edges over many further k-points): 14 s on 16 vCPUs (Intel Xeon).", "Together these used 18 vCPU-minutes.", "Of these, the runs added for a study of the band edges with spin–orbit coupling (methods run: r²SCAN, r²SCAN+SOC) used 14 vCPU-minutes.", "A calculation may also rest on runs that weren't added for it."]}}